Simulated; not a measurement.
{"formula": "Mn2NbO3(PO4)", "space_group": "Cm", "property": "band gap", "method": {"name": "HSE06, without phonons or spin–orbit coupling", "program": "dft", "known_error": "In our tests on 44 magnetic insulators of 3d metals, HSE06 missed the measured gap, mostly an edge of absorption, by 0.7 eV on average, and was usually too wide."}, "notes": ["Whether the gap is direct is judged in the zone of the magnetic cell, which is twice as large as the crystal's primitive cell and folds its bands.", "Excitations within a partly filled d shell can absorb light far below this gap.", "The remaining notes are on the crystal's structure and ground state.", "r²SCAN+U can choose the wrong magnetic order, or give one to a crystal that really has none."], "structure": {"cell": {"a": 6.532, "b": 8.741, "c": 5.048, "beta": 102.16}, "sites": [["Mn", "4b", 0, 0.1947, 0], ["Nb", "2a", 0.2504, 0, 0.5853], ["P", "2a", 0.7302, 0, 0.3962], ["O", "2a", 0.1207, 0, 0.2209], ["O", "2a", 0.5364, 0, 0.529], ["O", "2a", 0.9209, 0, 0.6405], ["O", "4b", 0.2277, 0.3548, 0.2252], ["O", "4b", 0.2596, 0.1767, 0.7864]], "relaxed_in": "r²SCAN+U (U = 1.7 eV on Mn)", "starting_structure": "a calculated one from the Open Quantum Materials Database"}, "values": {"band_gap_eV": 4.02, "gap_type": "indirect", "least_direct_gap_eV": 4.13, "sizes_of_the_largest_moments_within_atomic_spheres_μB": {"Mn": 4.14}}, "ground_state": {"method": "r²SCAN+U", "program": "dft", "energy_above_hull_meV_per_atom": 31, "band_gap_eV": 3.03, "magnetic_order": "antiferromagnetic"}, "run_times": {"this_property": ["HSE06 single point with band energies (22 atoms, 3×3×3 k-mesh, bands at 8 k-points, spin-polarised): 1.7 min on 16 vCPUs (AMD EPYC)."]}}